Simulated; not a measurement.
{"formula": "CaLaIr4", "space_group": "F-43m", "property": "optical response and colour of a metal", "method": {"name": "r²SCAN", "program": "dft", "known_error": "In our tests on 21 metals, its reflectance near 633 nm missed the measured one by 4 percentage points in the median, but by 19 to 28 in copper, TiN and AuAl₂, and in an earlier test by 38 in VN."}, "notes": ["The spectrum is that of independent particles, without local fields or spin–orbit coupling. The free electrons' damping isn't calculated, but taken as 0.1 eV. The transitions between bands are smeared by 0.1 eV, and their lifetimes, which would smooth peaks and dips, are left out.", "A reflectance is a flat surface's at normal incidence, and the colour is that of its mirror reflection in daylight. They and ε are means over polarisations. The film is free-standing and has that mean ε, and the sunlight is AM1.5G. The sphere is far smaller than the wavelength, and a value for a range is a mean over photon energy.", "r²SCAN misplaces the f levels of La, so the transitions from or to them are unreliable.", "The lowest plasmon is taken as the first energy at which ε₁ rises through zero with an ε₂ under 2, or under 5 if that zero is sharp. The strongest peak of energy loss can lie far higher. Over 8 eV ε₁ often grazes zero, so the plasmon can be many eV wide, and another zero could have counted. Its energy hasn't been tested against measurement."], "values": {"unscreened_plasma_energy_of_free_electrons_eV": 3.13, "lowest_plasmon_eV": 12.68, "interband_onset_eV": null, "reflectance_percent": {"450 nm": 64, "550 nm": 71, "633 nm": 69, "650 nm": 69}, "permittivity_at_633_nm": {"ε1": -13, "ε2": 34}, "interband_ε2": {"0.5 eV": 58, "0.75 eV": 70, "1 eV": 50, "1.25 eV": 57, "1.5 eV": 67, "2 eV": 33, "3 eV": 9.6, "5 eV": 6.8}, "plasmonic_quality_−ε1/ε2_at_633_nm": 0.38, "colour_CIELAB": {"L*": 86, "a*": 0, "b*": 5, "C*": 5}, "sunlight_absorbed_by_an_opaque_piece_percent": 33, "daylight_through_a_10_nm_film_percent": 17, "absorption_of_a_small_sphere_in_water_um2_per_um3": {"400 to 700 nm": 14, "700 to 1350 nm": 2.4}, "mean_interband_ε2_from_800_to_2500_nm": 62}, "structure": {"cell": {"a": 7.628}, "sites": [["Ca", "4a", 0, 0, 0], ["La", "4c", 0.25, 0.25, 0.25], ["Ir", "16e", 0.6253, 0.6253, 0.6253]], "relaxed_in": "r²SCAN", "starting_structure": "a calculated one from the Alexandria database"}, "ground_state": {"method": "r²SCAN", "program": "dft", "energy_above_hull_meV_per_atom": 8, "magnetic_order": "none"}, "notes_on_the_results": {"notes": ["The mean ε₁ first rises through zero at 0.40 eV, but with an ε₂ of 77 that is too damped to count as a plasmon. The lowest zero that is sharp, or has little loss, is the plasmon at 12.68 eV.", "Up to 8 eV, the mean ε₂ of the transitions between bands has a local peak of 71 at 1.4 eV. It is already over 1 at 0.3 eV, the lowest energy that is looked at, so no onset is given. A clear window, in which it stays under 1 just above the plasmon, is looked for only where the plasmon lies under 5 eV.", "The absorption of a small sphere of it in water has no strong, clear peak between 0.5 and 5 eV, but rises to 78 μm² per μm³ by 5 eV. The sphere's plasmon needs ε₁ near −3.5 and a small ε₂."]}, "run_times": {"this_property": ["r²SCAN single point with independent-particle optics (6 atoms, 8×8×8 k-mesh, 116 bands, k·p interpolation between the k-points): 41 s on 4 vCPUs (AMD EPYC)."]}}